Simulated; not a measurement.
{"formula": "NaTl(SO4)2", "space_group": "C2/m", "property": "refractive index and optical absorption", "method": {"name": "r²SCAN by independent particles, moved to HSE06's gap, without excitons, local fields, phonons or spin–orbit coupling", "program": "dft", "known_error": "In our tests on 54 crystals with direct gaps over 1.2 eV, it missed the refractive index measured below the gap by 3% on average, while Abbe numbers were about a quarter too high, and absorption near the edge was often only half the measured."}, "notes": ["If p, d or f levels of Tl form a band edge, spin–orbit coupling mixes them, which can brighten a weak or forbidden transition, though not one that parity forbids, and can shrink the spread between polarisations.", "The onsets share the error of HSE06's gap. In our tests on 150 semiconductors to which it gave 1 to 4 eV, HSE06 missed the measured gap by 0.3 eV on average, and was up to about 1 eV too narrow in ionic ones.", "Coordinates of k are in the reciprocal axes of the conventional cell.", "The remaining notes are on the crystal's structure and ground state.", "The gap in r²SCAN is typically 20 to 30% too narrow, by our tests."], "structure": {"cell": {"a": 8.247, "b": 5.374, "c": 7.325, "beta": 89.16}, "sites": [["Na", "2a", 0, 0, 0], ["Tl", "2c", 0, 0, 0.5], ["S", "4i", 0.3601, 0, 0.2688], ["O", "4i", 0.2618, 0, 0.1084], ["O", "4i", 0.2673, 0, 0.4449], ["O", "8j", 0.0323, 0.2741, 0.7312]], "relaxed_in": "r²SCAN", "starting_structure": "a calculated one, made by putting other elements into a structure from the Materials Project or the Crystallography Open Database and relaxing it with the learned potential PET-OMat"}, "values": {"refractive_index_at_long_wavelengths": 1.7, "electronic_permittivity": 2.9, "refractive_index_at_589_nm": 1.74, "refractive_index_at_589_nm_by_polarisation": {"at 42° from a": 1.71, "along b": 1.73, "at 41° from c": 1.77}, "birefringence_at_long_wavelengths": 0.042, "birefringence_at_589_nm": 0.052, "abbe_number": 28, "onset_of_direct_absorption_at_1_per_μm_eV": 4.13, "onset_above_band_gap_eV": 0.41, "onset_of_direct_absorption_at_10_per_μm_eV": 4.43, "direct_absorption_at_589_nm_per_μm": 0, "efficiency_of_an_ideal_solar_cell_0.5_μm_thick_by_direct_absorption_percent": 0.0}, "ground_state": {"method": "r²SCAN", "program": "dft", "energy_above_hull_meV_per_atom": 0, "magnetic_order": "none"}, "notes_on_the_results": {"notes": ["Every transition is moved up by 1.16 eV, which makes the least direct gap 3.77 eV, as in HSE06. The band gap in HSE06 is 3.72 eV, and without phonons nothing is absorbed between the two.", "The transition across r²SCAN's least direct gap, at the zone-boundary point k = (1, 0, 0), is forbidden or nearly so: its Kane energy 2|p|²/m is under 0.01 eV. The first transition at that point whose mean Kane energy is 1 eV or more lies 0.92 eV higher.", "Direct absorption that is under 1 per μm, but can still matter in a thick piece, begins at the least direct gap of 3.77 eV.", "Some polarisation reaches 1 per μm at 4.11 eV, and at 4.25 eV all of them do, a spread of 0.14 eV. The first polarisation lies along b and the last along a, 90° apart.", "Up to 11 eV, the mean ε₂, smoothed by 0.1 eV, has peaks of 2.3 at 4.8 eV, 1.5 at 6.2 eV and 1.3 at 7.3 eV."]}, "run_times": {"this_property": ["HSE06 single point with band energies (12 atoms, 64 k-points, bands at 4 k-points): 13 s on 16 vCPUs (AMD EPYC).", "r²SCAN single point with independent-particle optics (12 atoms, 96 k-points, 48-point k-mesh for the optics, 77 bands, k·p interpolation between the k-points): 43 s on 4 vCPUs (Intel Xeon).", "r²SCAN single point with independent-particle optics (12 atoms, 96 k-points, 1 k-point for the optics, 20 empty bands): 21 s on 4 vCPUs (Intel Xeon).", "Together these used 7.7 vCPU-minutes."]}}